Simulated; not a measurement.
{"formula": "TlSCN", "space_group": "Pbcm", "property": "electric field gradients and quadrupole couplings", "method": {"name": "r²SCAN", "program": "dft", "known_error": "In our tests on 74 crystals, 83 quadrupole couplings of various elements lay typically 10% from the measured ones, and within 25% four times in five, though small ones can be far off."}, "notes": ["The gradients are for atoms at rest. Vzz is the tensor's principal value of largest size. A coupling is the size of eQVzz/h, for the isotope's tabulated quadrupole moment Q (Stone, IAEA, INDC(NDS)-0833, 2021).", "Spin–orbit coupling is left out, which can move the gradients at and beside Tl. In our tests it moved some heavy elements' by next to nothing, and Bi's in Bi₂Se₃ by over half.", "We haven't compared a gradient at Tl with measurement, so the known error doesn't cover it.", "The remaining notes are on the crystal's structure and ground state.", "The gap in r²SCAN is typically 20 to 30% too narrow, by our tests.", "With spin–orbit coupling a gap in r²SCAN is usually too narrow, so it needn't be nearer the real one than the gap without."], "values": {"sites": {"Tl": {"Vzz_1e21_V_per_m2": -2.86, "asymmetry": 0.77}, "C": {"Vzz_1e21_V_per_m2": -3.37, "asymmetry": 0.0}, "N": {"Vzz_1e21_V_per_m2": -4.87, "asymmetry": 0.06, "Vzz_axis": "towards a neighbouring C", "isotope": "14N", "quadrupole_coupling_size_MHz": 2.41, "highest_NQR_line_MHz": 1.84}, "S": {"Vzz_1e21_V_per_m2": 20.3, "asymmetry": 0.07, "isotope": "33S", "quadrupole_coupling_size_MHz": 34.1, "highest_NQR_line_MHz": 17.1}}}, "structure": {"cell": {"a": 6.81, "b": 6.78, "c": 7.526}, "sites": [["Tl", "4c", 0.2083, 0.25, 0], ["C", "4d", 0.2382, 0.7193, 0.25], ["N", "4d", 0.118, 0.5937, 0.25], ["S", "4d", 0.4032, 0.8936, 0.25]], "relaxed_in": "r²SCAN", "starting_structure": "a calculated one from the Materials Cloud three-dimensional crystals database, as copied in the data set Massive Atomic Diversity"}, "ground_state": {"method": "r²SCAN", "program": "dft", "energy_above_hull_meV_per_atom": 165, "magnetic_order": "none"}, "notes_on_the_results": {"notes": ["Among the atoms of N, Vzz lies along 2 different directions.", "By Löwdin's projections, N's p orbital along the axis of Vzz holds 1.42 electrons, and the two across it 1.21 each on average. These counts move charge from anions to cations, so they compare only between sites with like neighbours, and to about 0.03 electron. In our tests such counts followed large changes of a gradient, but not always those of about 10%."]}, "run_times": {"this_property": ["r²SCAN single point with electric field gradients (16 atoms, 120 k-points): 16 s on 4 vCPUs (AMD EPYC).", "r²SCAN single point (16 atoms, 120 k-points): 25 s on 4 vCPUs (AMD EPYC).", "Together these used 2.7 vCPU-minutes."]}}